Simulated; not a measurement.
{"formula": "NaNbS2", "space_group": "P6_3/mmc", "property": "band gap", "method": {"name": "HSE06, without phonons or spin–orbit coupling, but for the values that name the coupling", "program": "dft", "known_error": "In our tests on 150 semiconductors to which it gave 1 to 4 eV, HSE06 missed the measured gap by 0.3 eV on average, and was up to about 1 eV too narrow in ionic ones."}, "notes": ["HSE06's band edges were sought on its k-mesh, at points where the ground state's bands lie at or near their edges, and where its own levels pointed to a narrower gap. So a place that symmetry doesn't fix is usually taken from those bands, and is only rough.", "Coordinates of k are in the reciprocal axes of the conventional cell."], "structure": {"cell": {"a": 3.416, "c": 14.148}, "sites": [["Na", "2a", 0, 0, 0], ["Nb", "2b", 0, 0, 0.25], ["S", "4f", "1/3", "2/3", 0.1402]], "relaxed_in": "r²SCAN", "starting_structure": "a measured one from the Crystallography Open Database"}, "values": {"band_gap_eV": 1.12, "gap_type": "indirect", "valence_top_at": "Γ", "conduction_bottom_at": "near k = (0.16, 0.15, 0)", "least_direct_gap_eV": 1.77, "least_direct_gap_at": "H", "band_gap_with_spin_orbit_eV": 1.12}, "ground_state": {"method": "r²SCAN", "program": "dft", "energy_above_hull_meV_per_atom": 0, "band_gap_eV": 0.79, "magnetic_order": "none"}, "notes_on_the_results": {"notes": ["Spin–orbit coupling doesn't change the gap in r²SCAN on this structure, and so is taken not to change HSE06's."]}, "run_times": {"this_property": ["HSE06 single point with band energies (8 atoms, 128 k-points, bands at 4 k-points): 16 s on 16 vCPUs (AMD EPYC).", "HSE06 single point (8 atoms, 128 k-points): 17 s on 16 vCPUs (AMD EPYC).", "r²SCAN+SOC single point with band energies (8 atoms, 128 k-points, with a search for the band edges over many further k-points): 6 s on 16 vCPUs (AMD EPYC).", "Together these used 10 vCPU-minutes.", "Of these, the runs added for a study of the band edges with spin–orbit coupling (methods run: r²SCAN+SOC) used 96 vCPU-seconds.", "A calculation may also rest on runs that weren't added for it."]}}